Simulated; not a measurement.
{"formula": "LiMg2Ga", "space_group": "Fm-3m", "property": "dilute substitutional solute", "of": {"solute": "Cr"}, "method": {"name": "r²SCAN supercell, relaxed in a fixed cell and corrected for its strain", "program": "dft", "known_error": "In pure non-magnetic metals, plain r²SCAN missed 22 measured heats of solution by 0.13 eV on average and up to 0.5, 32 changes of volume by 0.6 Å³ and up to 3.8, with transition metals' the worst, and 18 bindings with a vacancy by 0.07 eV and up to 0.2, and all three heats at saturation were 0.3 to 0.7 eV too high; no compound was checked."}, "notes": ["One atom of Cr took the place of one of Mg or Ga or Li in a supercell of 48 atoms that repeats every 9.4 Å, and the atoms were relaxed in the fixed cell. Each of three unlike sites was calculated."], "values": {"replaces": "Mg", "heat_of_solution_from_its_element_eV": 0.33, "chemical_potential_of_the_replaced_atom_for_that_heat_from_its_element_eV": 0.0, "heat_of_solution_at_saturation_eV": 0.33, "change_of_volume_Å3_per_solute_atom": -8.3, "solute_moment_μB": 3.8}, "structure": {"cell": {"a": 6.616}, "sites": [["Li", "4a", 0, 0, 0], ["Mg", "8c", 0.25, 0.25, 0.25], ["Ga", "4b", 0.5, 0.5, 0.5]], "relaxed_in": "r²SCAN", "starting_structure": "a measured one from the Crystallography Open Database"}, "ground_state": {"method": "r²SCAN", "program": "dft", "energy_above_hull_meV_per_atom": 3, "magnetic_order": "none"}, "notes_on_the_results": {"notes": ["Its heat of solution on Mg is 0.33 eV, counted from antiferromagnetic bcc Cr (space group Im-3m). That is for the growth of the host that favours the solute most, with a chemical potential, counted from the element at 0 K, of 0.00 eV for Mg, in equilibrium with solid Li₃Mg₄Ga₂ from Alexandria, solid LiMg₄Ga₂ from Alexandria and solid Li₂MgGa (structure by analogy). The heat would be 0.71 eV on Ga and 0.96 eV on Li, in the growth that favours each. None of the compounds of Cr that were calculated would form first in that growth, so the heat at saturation is the same. The higher the heat at saturation, the less dissolves. r²SCAN puts the magnetic metal Cr too low in energy beside many of its compounds, so a heat that is counted from it may be some tenths of an eV too high, above all where the solute loses its moment.", "With the Cr on Mg, relaxing moves the nearest atoms: 4 Li by 0.07 Å inwards; 4 Ga by 0.06 Å inwards; 6 Mg by 0.03 Å inwards. The Cr stays on the site, and as nearest neighbours has 4 Li at 2.79 Å, 4 Ga at 2.80 Å and 6 Mg at 3.28 Å. By the cell's stress and the host's bulk modulus, each atom of Cr would shrink the crystal by 8.3 Å³, or 46% of a mean atom's volume. The Cr has a moment of 3.79 μB. A real solute's may fluctuate or be screened, which this calculation can't show, and its size and heat depend on it. The cell has a net moment of 4.16 μB, along the solute's.", "On Ga the Cr would change the volume by +8.9 Å³, has a moment of 3.92 μB, and has 8 Mg at 2.84 Å and 6 Li at 3.27 Å. On Li it would change the volume by +2.1 Å³, has a moment of 3.99 μB, and has 8 Mg at 2.87 Å and 6 Ga at 3.30 Å.", "No site between the atoms was calculated. Each cell was relaxed again after the Cr had been pushed 0.3 Å off its place, so that no symmetry could hold it. That gained no more than 0.02 eV. A lower form may still have been missed. Zero-point motion and the entropy of vibrations are left out."]}, "run_times": {"this_property": ["Choice of a supercell: 4 s on 16 vCPUs (Intel Xeon).", "r²SCAN single point, 3 runs (4 atoms, 12×12×12 k-mesh): 4 to 5 s each on 4 vCPUs (Intel Xeon), summing to 13 s.", "r²SCAN single point, 6 runs (48 atoms, spin-polarised): from 42 s (18 k-points) to 4.7 min (144 k-points) on 16 vCPUs (Intel Xeon), summing to 14 min.", "r²SCAN relaxation in a fixed cell, 12 runs (48 atoms, 18 k-points): from 8 s (3 steps) to 2.2 min (spin-polarised, 5 steps) on 16 vCPUs, summing to 11 min.", "Together these used 6.7 vCPU-hours.", "Its runs, timed or not, include those on the perfect crystal, but not any shared ones behind its elements' energies and its competing phases."]}}